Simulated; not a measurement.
{"formula": "Ba2LaHfO6", "space_group": "C2/m", "property": "phonon spectrum", "method": {"name": "harmonic phonons by finite displacements in r²SCAN", "program": "Our DFT code for the forces and phonopy 4.13 for the interpolation, with our own scripts for the force constants and sums", "known_error": "In our tests of r²SCAN, 11 of 136 crystals with a measured structure had an imaginary mode, and in 7 crystals whose lowest mode was at 20i to 73i cm⁻¹, VASP's lay within 9 cm⁻¹ of it."}, "notes": ["The force constants are from frozen waves at 6 distinct wavevectors, on a superlattice that is at least 12 Å across. The softest waves were calculated again with more k-points.", "The electrons are smeared by 0.15 eV, which weakens any anomaly that comes from the Fermi surface.", "The zone's boundary is listed only where a wave doubles the cell.", "The k-points can move a metal's low modes far: in our tests a denser mesh raised one by half in one metal, and made a large imaginary one real in another.", "The spectrum is that of this magnetic state, and weak moments that the real metal lacks could hide an instability.", "The dispersion's lines are in the reciprocal axes of the conventional cell, and run from Γ up to the wave that doubles the primitive cell. A point with * is interpolated, which is least sure for the lowest branches, and can make a real mode imaginary. A mode with * that lies below the lowest calculated one may be the interpolation's own error.", "A negative frequency is an imaginary one.", "Wavevectors q are in the reciprocal axes of the conventional cell.", "The values leave out spin–orbit coupling.", "The remaining notes are on the crystal's structure and ground state.", "r²SCAN can give a metal moments that are too large, or that the real one lacks, and can choose the wrong order."], "caution": "Some of these results are doubtful; see the notes after them.", "values": {"has_imaginary_modes": true, "most_imaginary_frequency_cm-1": -33, "most_imaginary_at": "q = (1, 0, 0)", "highest_frequency_cm-1": 696, "optical_frequencies_at_gamma_cm-1": [57, 69, 74, 96, 106, 106, 106, 119, 134, 137, 146, 153, 185, 187, 192, 193, 207, 248, 303, 316, 331, 432, 442, 456, 486, 491, 696], "frequencies_at_zone_boundary_cm-1": {"q = (1, 0, 0)": [-33, 43, 56, 81, 85, 85, 89, 94, 96, 113, 122, 130, 136, 174, 185, 199, 200, 201, 206, 240, 255, 270, 292, 372, 425, 441, 454, 488, 533, 641], "q = (1/2, 1/2, 0)": [38, 50, 67, 67, 80, 88, 101, 102, 109, 128, 129, 133, 139, 156, 160, 176, 182, 204, 218, 240, 275, 278, 302, 324, 414, 434, 476, 487, 504, 606], "q = (1, 0, 1/2)": [39, 53, 57, 62, 63, 77, 78, 104, 113, 123, 125, 128, 134, 144, 155, 169, 190, 199, 219, 233, 278, 295, 301, 340, 418, 420, 477, 481, 519, 607], "q = (0, 0, 1/2)": [40, 44, 47, 64, 72, 74, 77, 89, 109, 116, 122, 132, 136, 148, 157, 170, 181, 184, 220, 250, 276, 292, 296, 349, 414, 423, 476, 482, 520, 608], "q = (1/2, 1/2, 1/2)": [50, 58, 69, 77, 81, 81, 85, 87, 100, 110, 138, 142, 150, 158, 180, 183, 192, 210, 220, 235, 269, 278, 291, 366, 430, 442, 446, 488, 551, 633]}, "dispersion_cm-1": {"(ζ, 0, 0)": {"ζ = 0": [0, 0, 0, 57, 69, 73, 96, 106, 106, 106, 119, 134, 137, 146, 153, 185, 187, 192, 193, 207, 248, 303, 316, 331, 432, 442, 456, 486, 491, 696], "ζ = 5/12*": [-38, 8, 42, 58, 64, 88, 91, 91, 102, 103, 112, 125, 139, 158, 159, 185, 187, 195, 198, 224, 247, 290, 318, 340, 428, 429, 444, 475, 486, 662], "ζ = 1/2*": [-38, 23, 41, 58, 70, 86, 89, 93, 100, 105, 109, 123, 140, 162, 162, 187, 189, 197, 198, 232, 247, 284, 313, 347, 427, 427, 443, 473, 492, 654], "ζ = 1": [-33, 43, 56, 81, 85, 85, 89, 94, 96, 113, 122, 130, 136, 174, 185, 199, 200, 201, 206, 240, 255, 270, 292, 372, 425, 441, 454, 488, 533, 641]}, "(0, ζ, 0)": {"ζ = 0": [0, 0, 0, 57, 69, 73, 96, 106, 106, 106, 119, 134, 137, 146, 153, 185, 187, 192, 193, 207, 248, 303, 316, 331, 432, 442, 456, 486, 491, 696], "ζ = 1/2*": [51, 56, 64, 69, 80, 91, 96, 99, 122, 129, 136, 148, 149, 158, 161, 177, 183, 199, 208, 243, 254, 297, 311, 321, 429, 450, 465, 503, 522, 629], "ζ = 1": [-33, 43, 56, 81, 85, 85, 89, 94, 96, 113, 122, 130, 136, 174, 185, 199, 200, 201, 206, 240, 255, 270, 292, 372, 425, 441, 454, 488, 533, 641]}, "(0, 0, ζ)": {"ζ = 0": [0, 0, 0, 57, 69, 73, 96, 106, 106, 106, 119, 134, 137, 146, 153, 185, 187, 192, 193, 207, 248, 303, 316, 331, 432, 442, 456, 486, 491, 696], "ζ = 1/6*": [-14, 29, 50, 58, 72, 83, 90, 98, 104, 105, 112, 134, 136, 150, 153, 184, 186, 190, 193, 225, 250, 298, 314, 337, 427, 437, 467, 484, 489, 679], "ζ = 1/4*": [-10, 41, 55, 70, 78, 82, 87, 92, 94, 107, 112, 134, 136, 152, 153, 181, 184, 191, 197, 240, 253, 293, 310, 343, 423, 432, 479, 483, 487, 661], "ζ = 1/2": [40, 44, 47, 64, 72, 74, 77, 89, 109, 116, 122, 132, 136, 148, 157, 170, 181, 184, 220, 250, 276, 292, 296, 349, 414, 423, 476, 482, 520, 608]}}, "density_of_states": {"bin_width_cm-1": 40, "percent_of_modes": [2, 15, 16, 14, 11, 9, 5, 5, 4, 0, 6, 5, 4, 2, 0, 3, 1, 0], "percent_imaginary": 0.3}, "mean_frequency_cm-1": null, "zero_point_energy_meV_per_atom": null, "vibrational_entropy_J_per_K_mol_atoms": null, "isochoric_heat_capacity_J_per_K_mol_atoms": null}, "structure": {"cell": {"a": 10.648, "b": 6.147, "c": 6.223, "beta": 124.98}, "sites": [["Ba", "4i", 0.2476, 0, 0.7383], ["La", "2a", 0, 0, 0], ["Hf", "2d", 0, 0.5, 0.5], ["O", "4i", 0.2681, 0, 0.1888], ["O", "8j", 0.0453, 0.2629, 0.3139]], "relaxed_in": "r²SCAN", "starting_structure": "a calculated one from the Alexandria database"}, "ground_state": {"method": "r²SCAN", "program": "our DFT code", "energy_above_hull_meV_per_atom": 127, "magnetic_order": "ferromagnetic", "kind_of_order_is_decided_in_this_method": false}, "notes_on_the_results": {"notes": ["There are imaginary modes at 1 of the 6 wavevectors that were calculated. The lowest calculated mode is 33i cm⁻¹ at the zone-boundary point q = (1, 0, 0). It has 56% of its kinetic energy on Ba and 44% on O, and moves the atoms mostly along b. O moves furthest. So in r²SCAN the crystal would distort at 0 K, but that functional can invent such a mode in a magnetic metal. In our test it gave a stable ferromagnet (hcp Co) a mode of about 250i cm⁻¹ in two codes, where PBEsol has a real one at 266 cm⁻¹.", "The sums over the modes don't count as values, since they need every mode to be real. With every imaginary mode, which is 0.3% of all, taken as a real one of the same size, the sums over the zone give a mean frequency of 222 cm⁻¹, a zero-point energy of 41.4 meV per atom, and at 298 K an entropy of 31.4 and a heat capacity of 22.0 J/(K·mol of atoms). The lowest gap in the spectrum runs from 372 to 413 cm⁻¹.", "It's calculated as a metal, without LO–TO splitting, so if the real crystal has a gap, the top of each band of modes may be too low.", "The forces are those of its calculated ferromagnetic order at 0 K.", "The remaining notes are on the crystal's structure and ground state.", "The magnetic order is undecided, since the lowest states are too close to rank with confidence.", "The crystal's carriers and moments are those of holes in its anions' p bands. A functional without exact exchange spreads such holes too far, and so can a hybrid on the same symmetric structure. A real crystal would probably trap them, on single anions or in bonds between two, and not be a magnetic metal."]}, "run_times": {"this_property": ["Our DFT code, r²SCAN single point, 112 runs (spin-polarised): from 21 s (10 atoms, 384 k-points) to 3.9 min (20 atoms, 480 k-points) on 16 vCPUs, summing to 2.4 h.", "phonopy, phonon spectrum and thermal properties from given force constants (10 atoms): 2 s on 4 vCPUs (AMD EPYC).", "phonopy, phonon density of states from given force constants (10 atoms): 1 s on 4 vCPUs (AMD EPYC).", "phonopy, phonon dispersion from given force constants (10 atoms): 2 s on 4 vCPUs (AMD EPYC).", "Together these used 38 vCPU-hours."]}}